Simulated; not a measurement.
{"material": "amorphous SiO₂/largely crystalline HfO₂ with an oxide layer of 75% Sn and 25% Mo", "family": "dipole layers between amorphous silica and largely crystalline hafnia", "design": {"dopant": "Sn", "codopant": "Mo", "share": 25}, "added_cations_1e14_per_cm2": {"Mo": 1.81, "Sn": 5.44}, "method": "Learned potentials made this structure. NEP89 quenched the two films, and PET-MAD relaxed them, and then, with every mass set to 25 u, melted the middle of the stack at 5000 K, held it at 3200 K for 4.5 ps, cooled it to 1400 K in 9 ps and then to 100 K, and relaxed it. r²SCAN at 500 eV (PAW, Γ point, dipole correction) then relaxed it for up to 12 steps, towards 0.12 eV/Å. Atoms tagged 0 stayed where the potentials put them, and those tagged 2 moved as one body. The undoped stacks' and crystalline oxides' values were calculated beforehand in the DFT code, with the same PAW files. A threshold shift is the vacuum step of a blank, which is the same stack with a layer of HfO₂, less this stack's.", "check_against_measurements": "This method missed its check: for six elements, differences between mean shifts were 0.32 V off, where 0.25 was allowed and predicting no change gives 0.44. That supports a large change's direction, and not its size. The other quantities are unchecked. No measured shift was compared for Mo. No measured shift was compared for Sn.", "limits": "There is no silicon channel, gate metal or fixed charge, and the layer was put at the interface by hand. The potentials have no explicit long-range electrostatics. PET-MAD's energies favour large dipoles more than r²SCAN's do, so it probably exaggerates differences between layers. The slab's free faces can set its gap. The melt's height is fixed by an assumed volume for each oxide, which the added thickness mostly repeats.", "note": "This is one small glass. Its step scatters from glass to glass by 0.6 to 1.2 V, depending on the layer, so only the mean of many is a prediction. A state's shares are as the DFT code divides it among the atoms, and another division would give other shares.", "zero_of_the_shifts": "The blank only adds HfO₂ to HfO₂, which should shift nothing, yet its vacuum step lies 0.26 ± 0.05 V from that of the stack with no layer, for an unknown cause. So the zero of these shifts is unsure by about that much, and those from the blank were mostly more negative than the measured ones. This layer's mean shift is negative from the blank and positive from the stack with no layer, so the calculation doesn't show which way it moves a threshold.", "threshold_shift_of_all_cells_V": {"mean": -0.128, "standard_error": 0.074, "cells": 120, "mean_from_the_stack_with_no_layer": 0.146}, "r2SCAN": {"vacuum_step_hafnia_less_silica_eV": -2.067, "slab_gap_eV": 2.486, "highest_filled_state_shares": {"O": 0.96, "Si": 0.01, "Hf": 0.01, "Sn": 0.02, "Mo": 0.01}, "lowest_empty_state_shares": {"O": 0.55, "Si": 0.01, "Hf": 0.03, "Sn": 0.31, "Mo": 0.1}, "threshold_shift_V": 0.702, "largest_force_left_eV_per_angstrom": 0.095, "dopants": {"Mo": {"effective_coordination_number": 4.15, "oxygen_bond_angstrom": 1.804, "share_of_its_oxygens_on_Si": 0.33, "share_of_its_oxygens_on_Hf": 0.44}, "Sn": {"effective_coordination_number": 5.02, "oxygen_bond_angstrom": 2.029, "share_of_its_oxygens_on_Si": 0.21, "share_of_its_oxygens_on_Hf": 0.58}}, "Si_O_Si_bridges": 42, "oxygens_on_one_Si": 12, "O_O_bonds": 0}, "structure_from_the_learned_potentials": {"cell_angstrom": [10.5, 10.5, 30.0], "elements": "O O O O O Si Si O Si Si Si Si O O O O O O Si O O O Si O Si Si O Si Si O O O O O O Si O O O O Si O O O O Si Si Si O O O Si Si Si O O O O O O O Si O O O Si O O Si Si O O Hf O O O Hf Hf O O O O Hf O O Hf O O Hf O Hf O O O Hf O O O O O Hf Hf O O O O O O O Hf O O O O O O O Hf Hf Hf Hf O O O O O Hf O O Hf Hf O O Hf Hf O O Hf Hf O Hf Hf O O O O O Sn O Sn O O Sn Mo O O Sn O O Sn O O Mo O O O O Sn O O", "tags": "00011101110100101100001110110011101000110001010010101100001001111000111112211211212111211122221112222112222221121112112221112222221211211211122111111111111111111111111111", "positions_angstrom": [[0.65, 7.372, 8.789], [7.923, 1.244, 9.018], [8.606, 9.774, 6.005], [5.148, 7.148, 12.988], [2.881, 0.426, 11.155], [7.729, 6.961, 10.178], [7.054, 9.508, 6.447], [6.642, 7.886, 10.907], [7.93, 2.849, 9.394], [5.179, 7.937, 11.585], [3.577, 5.791, 7.38], [1.009, 9.568, 17.194], [9.646, 9.429, 8.312], [1.666, 3.479, 5.453], [9.076, 7.822, 10.311], [0.365, 2.667, 7.551], [2.01, 3.553, 12.411], [2.341, 5.929, 11.49], [6.63, 6.561, 7.183], [2.725, 1.775, 7.074], [2.504, 6.864, 6.78], [7.392, 6.573, 8.627], [5.493, 3.396, 11.465], [0.501, 1.067, 11.55], [7.416, 3.834, 13.934], [6.426, 0.661, 8.755], [5.383, 0.386, 9.921], [9.042, 4.491, 11.472], [10.016, 9.482, 6.744], [9.395, 3.806, 5.68], [9.078, 3.236, 10.439], [7.932, 5.565, 10.974], [4.831, 9.506, 11.954], [0.58, 0.2, 6.561], [8.711, 4.014, 12.986], [1.262, 1.297, 7.564], [8.175, 3.65, 7.993], [7.003, 2.709, 5.754], [6.534, 3.131, 10.218], [4.256, 7.175, 10.457], [0.353, 3.848, 6.404], [1.536, 0.612, 8.993], [5.041, 6.431, 7.471], [4.891, 9.091, 15.493], [3.737, 4.37, 6.634], [6.806, 1.799, 15.988], [5.783, 1.675, 6.063], [3.136, 2.977, 6.069], [1.997, 4.101, 15.941], [4.432, 2.27, 5.336], [7.382, 2.327, 14.585], [7.929, 3.869, 6.406], [3.483, 5.731, 10.375], [1.376, 0.205, 10.534], [6.676, 9.743, 8.02], [6.801, 7.912, 6.278], [5.627, 1.62, 7.697], [6.175, 0.134, 5.621], [7.52, 4.767, 15.295], [0.434, 5.36, 7.021], [0.163, 8.031, 6.328], [10.267, 8.493, 9.503], [0.772, 9.214, 10.536], [6.157, 3.945, 12.868], [7.026, 5.855, 17.784], [0.928, 6.899, 7.234], [2.892, 5.455, 8.811], [7.207, 5.324, 6.296], [4.508, 0.444, 11.262], [1.318, 5.015, 12.343], [4.45, 4.483, 10.847], [6.833, 3.031, 17.152], [10.213, 2.551, 19.365], [1.482, 0.141, 22.651], [10.226, 8.246, 24.662], [2.346, 6.632, 16.947], [6.57, 7.843, 19.04], [3.229, 1.557, 23.135], [3.171, 9.208, 20.697], [10.216, 1.267, 21.032], [6.73, 0.188, 24.606], [1.504, 3.718, 18.968], [10.227, 6.806, 23.138], [4.902, 9.022, 18.848], [4.843, 1.928, 11.867], [8.497, 5.192, 20.507], [4.977, 7.92, 22.848], [3.226, 1.253, 20.935], [1.479, 10.447, 20.581], [8.442, 3.751, 19.015], [4.978, 9.394, 24.236], [8.489, 5.392, 22.652], [3.228, 0.188, 24.608], [8.475, 7.918, 22.85], [8.744, 4.82, 17.107], [9.988, 3.115, 17.252], [3.005, 0.846, 14.051], [6.724, 8.246, 24.664], [4.978, 2.672, 22.844], [6.73, 5.437, 24.607], [4.978, 4.143, 24.235], [1.531, 5.052, 20.553], [4.673, 3.944, 18.557], [10.231, 5.437, 24.611], [3.228, 5.439, 24.609], [3.229, 8.248, 24.662], [8.489, 0.14, 22.652], [1.48, 5.391, 22.652], [10.23, 0.186, 24.609], [10.277, 7.738, 19.319], [10.238, 4.011, 20.786], [8.479, 2.669, 22.849], [9.229, 6.083, 18.752], [10.306, 9.252, 20.717], [5.016, 1.394, 19.055], [1.478, 7.919, 22.851], [8.469, 1.203, 19.127], [3.219, 7.747, 19.281], [3.227, 6.808, 23.137], [6.726, 6.808, 23.138], [1.479, 9.393, 24.237], [3.312, 3.965, 20.692], [3.319, 6.542, 20.994], [10.258, 5.814, 16.23], [4.983, 0.145, 22.651], [10.23, 2.996, 24.659], [8.479, 9.392, 24.237], [6.727, 2.998, 24.661], [1.481, 2.669, 22.848], [1.481, 4.142, 24.236], [8.449, 10.285, 20.572], [3.231, 2.997, 24.661], [6.633, 9.225, 20.652], [4.929, 5.158, 20.476], [6.728, 1.559, 23.136], [10.092, 6.576, 21.042], [1.383, 1.281, 19.11], [8.482, 4.143, 24.236], [4.944, 10.397, 20.508], [6.722, 1.218, 21.01], [1.617, 1.769, 13.029], [10.23, 1.556, 23.135], [4.98, 5.393, 22.65], [1.497, 6.607, 19.291], [2.82, 1.682, 17.012], [8.465, 8.767, 19.095], [8.816, 9.211, 14.865], [5.544, 4.844, 17.002], [1.513, 9.134, 18.73], [6.797, 2.441, 19.299], [7.283, 8.412, 16.935], [6.59, 3.985, 20.616], [3.176, 2.485, 19.078], [8.611, 9.462, 16.495], [7.78, 0.622, 16.564], [5.298, 1.374, 15.909], [1.002, 2.252, 16.311], [0.001, 5.109, 11.406], [2.264, 9.45, 16.247], [4.304, 7.411, 14.727], [0.393, 2.023, 14.501], [0.841, 5.386, 13.833], [1.501, 5.798, 15.637], [4.824, 6.518, 18.914], [0.081, 0.373, 16.905], [2.429, 7.018, 14.449], [6.824, 6.551, 20.736], [3.745, 0.207, 15.725], [4.623, 5.612, 15.524], [10.245, 8.469, 17.143]]}, "structure_after_r2SCAN": {"cell_angstrom": [10.5, 10.5, 30.0], "elements": "O O O O O Si Si O Si Si Si Si O O O O O O Si O O O Si O Si Si O Si Si O O O O O O Si O O O O Si O O O O Si Si Si O O O Si Si Si O O O O O O O Si O O O Si O O Si Si O O Hf O O O Hf Hf O O O O Hf O O Hf O O Hf O Hf O O O Hf O O O O O Hf Hf O O O O O O O Hf O O O O O O O Hf Hf Hf Hf O O O O O Hf O O Hf Hf O O Hf Hf O O Hf Hf O Hf Hf O O O O O Sn O Sn O O Sn Mo O O Sn O O Sn O O Mo O O O O Sn O O", "tags": "00011101110100101100001110110011101000110001010010101100001001111000111112211211212111211122221112222112222221121112112221112222221211211211122111111111111111111111111111", "positions_angstrom": [[0.65, 7.372, 8.789], [7.923, 1.244, 9.018], [8.606, 9.774, 6.005], [5.046, 7.148, 12.915], [2.831, 0.446, 11.138], [7.713, 6.974, 10.17], [7.054, 9.508, 6.447], [6.628, 7.898, 10.91], [7.932, 2.849, 9.379], [5.144, 7.968, 11.527], [3.577, 5.791, 7.38], [0.64, 9.685, 16.938], [9.646, 9.429, 8.312], [1.666, 3.479, 5.453], [9.062, 7.826, 10.311], [0.365, 2.667, 7.551], [2.038, 3.556, 12.207], [2.366, 5.991, 11.47], [6.63, 6.561, 7.183], [2.725, 1.775, 7.074], [2.504, 6.864, 6.78], [7.392, 6.573, 8.627], [5.459, 3.4, 11.394], [0.395, 1.073, 11.444], [7.372, 3.811, 13.82], [6.426, 0.661, 8.755], [5.372, 0.381, 9.913], [9.037, 4.514, 11.434], [10.016, 9.482, 6.744], [9.395, 3.806, 5.68], [9.089, 3.264, 10.405], [7.914, 5.582, 10.971], [4.778, 9.521, 11.926], [0.58, 0.2, 6.561], [8.694, 3.988, 12.924], [1.262, 1.297, 7.564], [8.175, 3.65, 7.993], [7.003, 2.709, 5.754], [6.526, 3.121, 10.185], [4.248, 7.217, 10.378], [0.353, 3.848, 6.404], [1.536, 0.612, 8.993], [5.041, 6.431, 7.471], [4.66, 9.147, 15.354], [3.737, 4.37, 6.634], [6.5, 1.78, 15.761], [5.783, 1.675, 6.063], [3.136, 2.977, 6.069], [1.85, 4.226, 16.007], [4.432, 2.27, 5.336], [7.33, 2.316, 14.497], [7.929, 3.869, 6.406], [3.492, 5.767, 10.337], [1.338, 0.189, 10.51], [6.676, 9.743, 8.02], [6.801, 7.912, 6.278], [5.627, 1.62, 7.697], [6.175, 0.134, 5.621], [7.42, 4.798, 15.124], [0.434, 5.36, 7.021], [0.163, 8.031, 6.328], [10.256, 8.485, 9.497], [0.766, 9.194, 10.535], [6.114, 3.947, 12.788], [6.672, 5.792, 17.572], [0.928, 6.899, 7.234], [2.892, 5.455, 8.811], [7.207, 5.324, 6.296], [4.459, 0.46, 11.226], [1.356, 5.014, 12.256], [4.457, 4.523, 10.79], [6.401, 2.995, 16.928], [9.838, 2.598, 19.115], [1.082, 0.154, 22.367], [9.826, 8.259, 24.377], [2.238, 6.775, 16.932], [6.206, 7.831, 18.749], [2.829, 1.57, 22.85], [2.769, 9.234, 20.302], [9.822, 1.304, 20.752], [6.33, 0.2, 24.322], [1.164, 3.738, 18.746], [9.827, 6.819, 22.853], [4.557, 8.994, 18.536], [4.783, 1.951, 11.816], [8.1, 5.236, 20.228], [4.577, 7.933, 22.563], [2.84, 1.262, 20.661], [1.08, 10.447, 20.294], [8.081, 3.795, 18.74], [4.578, 9.407, 23.952], [8.089, 5.405, 22.368], [2.828, 0.201, 24.323], [8.075, 7.931, 22.566], [8.498, 4.899, 16.88], [9.702, 3.21, 17.012], [2.68, 0.724, 13.939], [6.324, 8.259, 24.38], [4.578, 2.685, 22.56], [6.33, 5.45, 24.322], [4.578, 4.156, 23.95], [1.164, 5.09, 20.29], [4.304, 3.923, 18.37], [9.831, 5.45, 24.327], [2.828, 5.452, 24.325], [2.829, 8.261, 24.378], [8.089, 0.153, 22.368], [1.08, 5.404, 22.368], [9.83, 0.199, 24.325], [9.866, 7.816, 19.085], [9.854, 4.073, 20.506], [8.078, 2.682, 22.565], [8.805, 6.198, 18.491], [9.861, 9.29, 20.502], [4.657, 1.37, 18.791], [1.078, 7.932, 22.566], [8.098, 1.278, 18.861], [2.827, 7.708, 18.846], [2.827, 6.821, 22.852], [6.326, 6.82, 22.853], [1.078, 9.406, 23.952], [2.939, 3.973, 20.476], [2.936, 6.554, 20.67], [10.138, 5.915, 16.094], [4.583, 0.158, 22.367], [9.83, 3.009, 24.374], [8.079, 9.405, 23.952], [6.326, 3.011, 24.376], [1.081, 2.682, 22.563], [1.081, 4.155, 23.952], [8.049, 10.338, 20.283], [2.83, 3.01, 24.377], [6.265, 9.236, 20.354], [4.542, 5.175, 20.226], [6.327, 1.572, 22.852], [9.652, 6.635, 20.776], [1.002, 1.307, 18.843], [8.082, 4.156, 23.952], [4.549, 10.358, 20.211], [6.336, 1.238, 20.732], [1.488, 1.826, 12.89], [9.83, 1.569, 22.85], [4.579, 5.406, 22.366], [1.048, 6.66, 19.071], [2.604, 1.779, 16.839], [8.073, 8.896, 18.711], [8.296, 9.229, 14.596], [5.158, 4.836, 16.834], [0.978, 9.178, 18.498], [6.416, 2.468, 19.037], [6.875, 8.2, 16.614], [6.224, 4.005, 20.353], [2.819, 2.487, 18.879], [8.128, 9.363, 16.244], [7.285, 0.508, 16.438], [5.008, 1.452, 15.398], [0.781, 2.376, 16.137], [-0.013, 5.166, 11.417], [2.062, 9.504, 16.262], [4.094, 7.474, 14.57], [0.268, 2.33, 14.289], [0.973, 5.314, 13.796], [1.38, 5.895, 15.576], [4.47, 6.488, 18.609], [-0.138, 0.538, 16.556], [2.17, 7.272, 14.456], [6.42, 6.577, 20.479], [3.491, 0.239, 15.614], [4.316, 5.624, 15.315], [9.862, 8.602, 16.779]]}, "run_times": ["melt and quench of 2 cells with the learned potential PET-MAD, 64 runs (170 atoms): 3,435 to 5,877 s each on 4 vCPUs (AMD EPYC, Intel Xeon).", "r²SCAN relaxation, 128 runs (170 atoms): 149 to 1,060 s each on 16 vCPUs (AMD EPYC, Intel Xeon).", "HSE06 single point, 3 runs (170 atoms): 478 to 799 s each on 16 vCPUs (AMD EPYC, Intel Xeon)."]}